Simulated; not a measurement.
{"formula": "CsBeCl3", "space_group": "C2/m", "property": "band gap under pressure", "method": {"name": "r²SCAN+rVV10, from cells of slightly less and more volume with the shape and atoms relaxed, at 0 K", "program": "dft", "known_error": "In our tests of r²SCAN on nine mostly stiff crystals without moments, the gap's dE/d ln V was on average 1.0 eV from the measured one and its dE/dP 7 meV per GPa, though a soft crystal's error per GPa can be many times that."}, "notes": ["The remaining notes are on the crystal's structure and ground state.", "The gap of a halide in r²SCAN+rVV10 is typically 25 to 35% too narrow, by our tests."], "structure": {"cell": {"a": 11.082, "b": 8.97, "c": 5.521, "beta": 89.58}, "sites": [["Cs", "4i", 0.1764, 0, 0.7124], ["Be", "4g", 0, 0.3457, 0], ["Cl", "4i", 0.3976, 0, 0.1962], ["Cl", "8j", 0.1021, 0.2233, 0.2152]], "relaxed_in": "r²SCAN+rVV10", "starting_structure": "a calculated one from the Open Quantum Materials Database"}, "values": {"gap_slope_with_pressure_meV_per_GPa": 251, "gap_slope_with_log_volume_eV": -4.01, "least_direct_gap_slope_with_log_volume_eV": -2.82, "hydrostatic_bulk_modulus_GPa": 16.0}, "ground_state": {"method": "r²SCAN+rVV10", "program": "dft", "energy_above_hull_meV_per_atom": 0, "band_gap_eV": 6.61, "magnetic_order": "none"}, "notes_on_the_results": {"notes": ["With 2% less and more volume (steps of 0.02 in ln V), and the shape and atoms relaxed, the pressure changes by +0.34 and −0.30 GPa, which is a bulk modulus of 16.0 GPa. Each 1% of volume changes a by 0.45%, b by 0.15% and c by 0.40%, and the angles too.", "The r²SCAN+rVV10 gap changes by +78 meV when squeezed and by −83 meV when stretched, so dE/d ln V is −4.01 eV and dE/dP is 251.1 meV per GPa.", "The least direct gap changes by +53 meV when squeezed and by −60 meV when stretched, so its dE/d ln V is −2.82 eV and its dE/dP is 176.2 meV per GPa.", "The remaining notes are on the crystal's structure and ground state.", "An estimate puts this formula's other structure higher. It rests on a stored DFT result in the DFT code's r²SCAN, shifted by a fit to the scale of the DFT code's r²SCAN+rVV10. Only the shift depends on a structure that a learned potential relaxed."]}, "run_times": {"this_property": ["r²SCAN+rVV10 relaxation in a fixed cell, 9 runs (10 atoms, 147 k-points): from 7 s (2 steps) to 18 s (4 steps) on 16 vCPUs, summing to 1.7 min.", "r²SCAN+rVV10 single point with band energies, 3 runs (10 atoms, bands at 26 k-points): from 12 s (30 k-points) to 13 s (48 k-points) on 4 vCPUs (Intel Xeon), summing to 37 s.", "Together these used 29 vCPU-minutes."]}}